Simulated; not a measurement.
{"property": "hyperfine couplings of a paramagnetic defect, as ESR and ENDOR would see them", "host": "diamond", "formula": "C", "defect": "Se on a site of C", "symbol": "Se_C", "charge": -1, "spin_S": "1/2", "method": "Every coupling is calculated by DFT, and not measured, in the plane-wave PAW program VASP 6.6.1 (a patched build), with the tensors as in Szász, Hornos, Marsman and Gali (Phys. Rev. B 88, 075202). Each is under its method's name: the screened hybrid HSE06; DD-PBE0, an unscreened hybrid with a share of 1/ε∞ = 0.173 of exact exchange (with ε∞ from r²SCAN in our DFT code); the meta-GGA r²SCAN; or the GGA PBEsol. With less exact exchange a trapped carrier tends to spread further. The cell has 216 sites, on r²SCAN's lattice from our DFT code, with the Γ point alone, a cutoff of 400 eV and the PAW files C and Se_GW. The starting structure and the spin came from an earlier search over sites, shapes and spins, in r²SCAN and HSE06 in our DFT code. That state was first relaxed more tightly in HSE06 in that program. HSE06 relaxed it at that spin, aiming at forces under 0.05 eV/Å. Each method was then made self-consistent at that one structure and spin, from HSE06's orbitals. The contact term includes VASP's perturbative term for the core's polarisation at C, which VASP finds with a GGA's potential in every method. It leaves out the frozen core's polarisation at Se. The calculation is scalar-relativistic, with no spin–orbit coupling, and so has no g shift and no orbital term. It has no vibrations either. Nuclear spins, moments and abundances are from EasySpin's table, after Stone (IAEA INDC(NDS)-0658 and 0650).", "lab_check": "For nuclei other than transition-metal guests' own, the method passed its check against 73 measured couplings of 45 centres: HSE06's median error in a coupling's size was 7%, with 65 within 30%. DD-PBE0's was 7%, r²SCAN's 10% and PBEsol's 19%. HSE06's median error in 16 measured quadrupole couplings' sizes was 8%, and 58 of 71 centres had the point group of their source's model. Signs weren't checked, and many of the measured values were read from abstracts or from others' tables. Another 8 measured centres have no finished calculation.", "known_error": "In tests in HSE06 on a few centres, the largest coupling of the atom with the most spin changed by up to 7% in a cell twice as large (5 centres, in SiC, AlN, Si₃N₄ and HfO₂), by up to 3% with a higher cutoff and finer grids (9 centres), and by under 1% when relaxed further (10). In the first two of those tests, weaker couplings changed by up to 11% and 6%. All of those were at the Γ point. For five more centres in smaller cells of InGaZnO₄, In₂O₃ and ZnO, three of them at a mean-value point, the higher cutoff and finer grids changed none by over 4%. In narrower gaps the spin reaches further, and the errors are larger: for Se⁺ in Si, in PBEsol, 512 sites on a mesh changed the nearest Si's coupling by about 20%, and a weaker one by over a factor of two. Each PAW file was tested on a few small radicals or free ions, against all-electron X2C in PySCF in the same functional, with the coupling's operator by our own code. Each isotope below has VASP's error in a for the worst test with s-like spin, and for the worst with pure p or d spin, whose a comes from polarisation alone, where there was such a test. Those errors are percentages of the all-electron HSE06 value, and a positive one lies on the side away from zero. With p or d spin, much of r²SCAN's and PBEsol's difference from HSE06 in a is this error in the core's treatment, so b and the atoms' spins compare the functionals more fairly. The field gradients weren't tested in that way. Quadrupole couplings of B, Zn, Ga, Ge and In may be somewhat off. Searching 47 defects again, with three times the random moves, found a state that was over 0.1 eV lower at 5 of their 154 stable charges (3%), all in oxides.", "definitions": "Couplings are for H = S·A·I, with the state's whole spin S, and include the sign of the isotope's magnetic moment. The isotropic part a is the contact term. The axial part b is half of the dipolar principal value of largest size, so an axial tensor has a + 2b along its axis and a − b across it. At g = 2, 28.0 MHz splits a line by 1 mT. Vzz is the electric field gradient's principal value of largest size, and η is |Vxx − Vyy|/|Vzz|. In the methods other than HSE06, b and Vzz are from the principal values whose axes lie nearest to HSE06's. An atom's spin is the net spin, in electrons, of all the space that is nearer to it than to any other atom, so a vacancy's is shared among its neighbours. The parts by angular momentum are those within its PAW sphere, which misses much of a diffuse orbital and can take in some of a neighbour's. Places are in Å from the defect's middle. They and the axes are in the Cartesian frame of the primitive cell below. A small v is a vacancy.", "notes": ["In the search this charge was never the lowest, at any Fermi level in the gap, so it would be seen only out of equilibrium, as after light or irradiation.", "In HSE06 15% of the net spin lies on the half of the cell's atoms that are furthest from the defect and from its main spins, so its couplings probably depend on the cell's size."], "structure_in_HSE06": {"in_words": "One Se lies on a 4-fold site of C, with 4 C at 1.84 to 1.87 Å.", "atoms_as_element_x_y_z_spin": ["Se 0.00 0.00 0.00 0.21", "C -1.18 0.78 -1.18 0.02", "C 1.18 0.78 1.18 0.02", "C 0.98 -1.25 -0.98 0.09", "C -0.98 -1.26 0.98 0.09"]}, "spin_on_all_atoms_by_element": {"HSE06": {"C": 0.79, "Se": 0.21}, "DD-PBE0": {"C": 0.8, "Se": 0.2}, "r²SCAN": {"C": 0.81, "Se": 0.19}, "PBEsol": {"C": 0.84, "Se": 0.17}}, "isotopes": {"⁷⁷Se": {"I": "1/2", "γ/2π_MHz/T": 8.157, "natural_abundance_percent": 7.63, "tests_on_radicals": {"with s-like spin": {"all_electron_a_in_HSE06_MHz": 1098, "VASP's_error_percent": {"HSE06": 2, "r²SCAN": -3, "PBEsol": 5}}, "with pure p spin": {"all_electron_a_in_HSE06_MHz": -26.3, "VASP's_error_percent": {"HSE06": 36, "r²SCAN": 220, "PBEsol": -86}}, "VASP's_error_in_b_in_HSE06_percent": 2}}, "¹³C": {"I": "1/2", "γ/2π_MHz/T": 10.708, "natural_abundance_percent": 1.07, "tests_on_radicals": {"with s-like spin": {"all_electron_a_in_HSE06_MHz": 288, "VASP's_error_percent": {"HSE06": 1, "r²SCAN": 9, "PBEsol": 5}}, "with pure p spin": {"all_electron_a_in_HSE06_MHz": 83.2, "VASP's_error_percent": {"HSE06": 5, "r²SCAN": 40, "PBEsol": 19}}, "VASP's_error_in_b_in_HSE06_percent": 3}}}, "about_the_shells": "No symmetry was imposed on the runs. The approximate point group has those of the crystal's operations that keep the nearby atoms within 0.07 Å (0.2 Å in a flexible network, if its bonds match), and the main spins and their couplings within 15%, in HSE06 or on a mesh if one was run. Spins and tensors are averaged over it, since the supercell and its k-point often have less symmetry than the defect. Where they split like nuclei by more than that, the group found is too low. A shell is the nuclei of one element that lie about as far from the defect's middle and whose principal values match within about 5% of the largest, by symmetry or by chance. Its values are their mean, and its place, neighbours and axis are those of one of them. Only the defect's own atoms, those with the most spin and the most strongly coupled are given, and none that lies nearly as close to the defect's image in the next cell. The values are for one frozen structure, whose spin can be gathered on fewer atoms than ESR finds. A real centre that hops or tunnels between like distortions shows their average, and one on another of the host's sites may differ.", "approximate_point_group": "C2v", "shells": [{"nucleus": "⁷⁷Se", "count": 1, "role": "the defect's own and the one with the most spin in HSE06", "place_Å": "0.00 0.00 0.00", "neighbours": "4 C at 1.84 to 1.87 Å", "spin_on_each_atom": {"HSE06": 0.212, "DD-PBE0": 0.202, "r²SCAN": 0.192, "PBEsol": 0.165}, "spin_in_its_sphere_in_HSE06": {"s": 0.003, "p": 0.122, "d": 0.052}, "isotropic_a_MHz": {"HSE06": 6.96, "DD-PBE0": -22.5, "r²SCAN": 48.5, "PBEsol": -37.8}, "axial_b_MHz": {"HSE06": 132, "DD-PBE0": 124, "r²SCAN": 121, "PBEsol": 97.7}, "principal_values_in_HSE06_MHz": [270, -132, -117], "axis_of_b_in_HSE06": "0.71 0.00 -0.71"}, {"nucleus": "¹³C", "count": 2, "place_Å": "0.98 -1.25 -0.98", "from_the_nearest_atom_with_the_most_spin_Å": 1.87, "neighbours": "3 C at 1.51 to 1.52 Å and 1 Se at 1.87 Å", "spin_on_each_atom": {"HSE06": 0.088, "DD-PBE0": 0.083, "r²SCAN": 0.081, "PBEsol": 0.069}, "spin_in_its_sphere_in_HSE06": {"s": 0.019, "p": 0.045}, "isotropic_a_MHz": {"HSE06": 141, "DD-PBE0": 134, "r²SCAN": 133, "PBEsol": 115}, "core's_part_of_a_in_HSE06_MHz": -6.93, "axial_b_MHz": {"HSE06": 8.16, "DD-PBE0": 7.7, "r²SCAN": 7.66, "PBEsol": 6.23}, "principal_values_in_HSE06_MHz": [157, 133, 132], "axis_of_b_in_HSE06": "-0.55 0.62 0.55"}, {"nucleus": "¹³C", "count": 2, "place_Å": "0.87 2.39 -0.87", "from_the_nearest_atom_with_the_most_spin_Å": 2.69, "neighbours": "4 C at 1.53 to 1.59 Å", "spin_on_each_atom": {"HSE06": 0.015, "DD-PBE0": 0.015, "r²SCAN": 0.015, "PBEsol": 0.015}, "spin_in_its_sphere_in_HSE06": {"s": 0.009, "p": 0.003}, "isotropic_a_MHz": {"HSE06": 72.0, "DD-PBE0": 71.8, "r²SCAN": 70.3, "PBEsol": 69.6}, "core's_part_of_a_in_HSE06_MHz": 1.61, "axial_b_MHz": {"HSE06": 0.41, "DD-PBE0": 0.41, "r²SCAN": 0.4, "PBEsol": 0.42}, "principal_values_in_HSE06_MHz": [72.9, 71.9, 71.3], "axis_of_b_in_HSE06": "0.36 0.86 -0.36"}, {"nucleus": "¹³C", "count": 2, "place_Å": "1.79 -0.26 -1.79", "from_the_nearest_atom_with_the_most_spin_Å": 2.55, "neighbours": "4 C at 1.52 to 1.56 Å", "spin_on_each_atom": {"HSE06": 0.014, "DD-PBE0": 0.014, "r²SCAN": 0.012, "PBEsol": 0.013}, "spin_in_its_sphere_in_HSE06": {"s": 0.004, "p": -0.002}, "isotropic_a_MHz": {"HSE06": 36.2, "DD-PBE0": 36.6, "r²SCAN": 37.0, "PBEsol": 36.2}, "core's_part_of_a_in_HSE06_MHz": 1.55, "axial_b_MHz": {"HSE06": 0.57, "DD-PBE0": 0.54, "r²SCAN": 0.53, "PBEsol": 0.47}, "principal_values_in_HSE06_MHz": [37.3, 35.8, 35.4], "axis_of_b_in_HSE06": "0.70 0.08 -0.70"}, {"nucleus": "¹³C", "count": 4, "place_Å": "2.70 -1.14 0.91", "from_the_nearest_atom_with_the_most_spin_Å": 3.07, "neighbours": "4 C at 1.53 to 1.57 Å", "spin_on_each_atom": {"HSE06": 0.01, "DD-PBE0": 0.01, "r²SCAN": 0.01, "PBEsol": 0.01}, "spin_in_its_sphere_in_HSE06": {"s": 0.004, "p": 0.003}, "isotropic_a_MHz": {"HSE06": 29.2, "DD-PBE0": 29.1, "r²SCAN": 28.1, "PBEsol": 28.3}, "core's_part_of_a_in_HSE06_MHz": 0.12, "axial_b_MHz": {"HSE06": 0.81, "DD-PBE0": 0.81, "r²SCAN": 0.88, "PBEsol": 0.75}, "principal_values_in_HSE06_MHz": [30.8, 28.7, 28.1], "axis_of_b_in_HSE06": "0.91 -0.16 0.38"}, {"nucleus": "¹³C", "count": 4, "place_Å": "-0.92 2.45 -2.72", "from_the_nearest_atom_with_the_most_spin_Å": 3.78, "neighbours": "4 C at 1.51 to 1.55 Å", "spin_on_each_atom": {"HSE06": 0.012, "DD-PBE0": 0.011, "r²SCAN": 0.011, "PBEsol": 0.01}, "spin_in_its_sphere_in_HSE06": {"s": 0.003, "p": 0.005}, "isotropic_a_MHz": {"HSE06": 26.1, "DD-PBE0": 25.3, "r²SCAN": 24.1, "PBEsol": 22.8}, "core's_part_of_a_in_HSE06_MHz": -0.46, "axial_b_MHz": {"HSE06": 0.98, "DD-PBE0": 0.95, "r²SCAN": 0.99, "PBEsol": 0.81}, "principal_values_in_HSE06_MHz": [28.1, 25.2, 25.1], "axis_of_b_in_HSE06": "0.61 -0.37 0.70"}, {"nucleus": "¹³C", "count": 2, "place_Å": "1.78 -3.82 -1.78", "from_the_nearest_atom_with_the_most_spin_Å": 4.57, "neighbours": "4 C at 1.54 to 1.55 Å", "spin_on_each_atom": {"HSE06": 0.005, "DD-PBE0": 0.005, "r²SCAN": 0.005, "PBEsol": 0.005}, "spin_in_its_sphere_in_HSE06": {"s": 0.002, "p": 0.001}, "isotropic_a_MHz": {"HSE06": 17.4, "DD-PBE0": 18.0, "r²SCAN": 18.9, "PBEsol": 19.6}, "core's_part_of_a_in_HSE06_MHz": 0.39, "axial_b_MHz": {"HSE06": 0.16, "DD-PBE0": 0.16, "r²SCAN": 0.2, "PBEsol": 0.17}, "principal_values_in_HSE06_MHz": [17.7, 17.3, 17.1], "axis_of_b_in_HSE06": "0.44 0.78 -0.44"}, {"nucleus": "¹³C", "count": 2, "place_Å": "-1.18 0.78 -1.18", "from_the_nearest_atom_with_the_most_spin_Å": 1.84, "neighbours": "3 C at 1.43 to 1.51 Å and 1 Se at 1.84 Å", "spin_on_each_atom": {"HSE06": 0.022, "DD-PBE0": 0.02, "r²SCAN": 0.022, "PBEsol": 0.016}, "spin_in_its_sphere_in_HSE06": {"s": 0.001, "p": 0.008}, "isotropic_a_MHz": {"HSE06": 5.88, "DD-PBE0": 5.19, "r²SCAN": 9.2, "PBEsol": 2.75}, "core's_part_of_a_in_HSE06_MHz": -1.86, "axial_b_MHz": {"HSE06": -1.42, "DD-PBE0": -1.31, "r²SCAN": -1.48, "PBEsol": -0.98}, "principal_values_in_HSE06_MHz": [7.79, 6.79, 3.04], "axis_of_b_in_HSE06": "0.23 0.95 0.23"}], "agreement_between_methods": {"about": "Each is against HSE06. The overlap is 1 − Σ|s − s′|/Σ(|s| + |s′|) over all atoms, and is 1 where their spins are the same. The counts and the mean are over the shells above that have a principal value of 5 MHz or more in HSE06, and the mean is of the changes' sizes, in the principal value whose axis lies nearest to that of HSE06's largest.", "DD-PBE0": {"overlap_of_the_atoms'_spins": 0.98, "shells_with_the_same_sign_of_a": "7 of 8", "same_strongest_shell": true, "mean_change_in_the_largest_principal_value_percent": 5}, "r²SCAN": {"overlap_of_the_atoms'_spins": 0.95, "shells_with_the_same_sign_of_a": "8 of 8", "same_strongest_shell": true, "mean_change_in_the_largest_principal_value_percent": 11}, "PBEsol": {"overlap_of_the_atoms'_spins": 0.89, "shells_with_the_same_sign_of_a": "7 of 8", "same_strongest_shell": true, "mean_change_in_the_largest_principal_value_percent": 18}}, "host_crystal": {"space_group": "Fd-3m", "primitive_cell_Å": ["0.0000 1.7799 -1.7799", "-1.7799 -1.7799 0.0000", "0.0000 1.7799 1.7799"], "supercell_matrix": [[-3, 0, 3], [-3, 0, -3], [-3, -6, -3]], "nearest_image_Å": 10.7}, "run_times": ["a rough start in PBEsol or PBEsol+U, an HSE06 relaxation, and the couplings in HSE06 and then in the three other methods, in VASP (216 atoms): 1,829 s on 16 vCPUs (Intel Xeon)."]}